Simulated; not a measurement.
{"subject": "Segregation of Cl in place of Si to the coincidence interface of tetragonal MoSi2(110) with Ti(0001)", "series": ["Guests in place of Si at the coincidence interface of tetragonal MoSi2(110) with Ti(0001), in which the guest changes", "Cl in place of Si at the interfaces of MoSi2 (C11b), in which the other material or the faces that meet changes"], "method": "Plane-wave PAW r²SCAN, at a cutoff of 450 eV, with no spin–orbit coupling, zero-point energy or entropy. The periodic cell has 108 sites and one guest for every 0.71 nm² of the interface, 9.0 Å from its images. Its size is fixed, and its second interface, whose atoms are held, is 13.5 Å away across the MoSi2. The learned potential PET-MAD proposed forms at the interface from 62 starts. r²SCAN relaxed 8 of those forms, mostly the likeliest to be lowest. The perfect crystal, in a cell of 81 sites, was searched likewise. Throughout, the perfect crystal included, the guest replaces one Si atom. It may prefer another sort of site, which isn't compared here. A guest beside a vacancy wasn't tried, and a large one may lie lower there. Nor was it tried on the sites of the Ti or inside that, where it may lie lower. Relaxations ran to 0.015 eV/Å, looser than the program's default, on 6 k-points with a Gaussian smearing of 0.25 eV. Each energy is a single point on 35 k-points, at a smearing of 0.15 eV, with a search for lower electronic states, extrapolated to no smearing. In those the program solves a few k-points and interpolates to the rest, which isn't its default, and the search's trials take a coarser mesh. The other cells' meshes are about as dense. The other methods are such single points on r²SCAN's lowest structures, scaled to their own volume of MoSi2: PBEsol (390 eV, lengths × 0.9978) and RPBE (390 eV, lengths × 1.0101). Neighbours are an element's atoms up to 1.25 times as far as its nearest. A Bader charge is left out where the program warned that the basins are ill-defined. A segregation energy is a form's energy less that of the guest's lowest form in the perfect crystal, so a negative one means that the interface binds it. The perfect crystal's lowest form was also relaxed in r²SCAN in a cell of 432 sites. That changes its lowest energy by +0.02 eV in r²SCAN, +0.01 eV in PBEsol and +0.02 eV in RPBE, and the segregation energies count from there. Whether the guest would dissolve or precipitate isn't tested.", "known_errors": "In our tests on 6 cases at interfaces, twice the area moved the lowest segregation energy by 0.04 eV on average (8% of the mean size, and at most 0.11 eV), and the change in the work of separation by 0.07 eV on average (8% of the mean size, and at most 0.18 eV). Harder searches on other potentials found a form over 0.05 eV lower, in the bulk or at the interface, in none of 20 random cases, and on the faces in 4 of 20. None of those tests had a compound wire or SiO2. In MoSi2 and WSi2 a defect's energy can converge slowly with the cell's size. So a weak binding's sign may differ at a lower coverage. ", "lab_check": "Too few measurements could be compared to pass or fail our segregation energies at interfaces. Against the only one, a loosely measured enthalpy at Al's interface with Al₂O₃, r²SCAN bound the guest too weakly, by 57% of the measured size.", "clean_interface": {"method": "r²SCAN", "surface_cells_of_wire_and_partner": [4, 9], "angle_between_their_shortest_lattice_vectors_deg": 0.1, "wire_strain_percent": 0, "partner_principal_strains_percent": [2.8, 2.5], "wire_thickness_A": 13.5, "partner_thickness_A": 9.2, "wire_atoms_in_a_full_layer": 12, "wire_atoms_added_at_the_interface": 0, "wires_outer_layers": [{"atoms": 12, "spacing_from_the_partners_first_layer_A": 2.31}], "pairs_across_the_interface": {"Mo-Ti": {"shortest_A": 2.55, "within_3.77_A": {"pairs_per_nm2": 26.8, "mean_A": 3.3}}, "Si-Ti": {"shortest_A": 2.43, "within_3.25_A": {"pairs_per_nm2": 24.0, "mean_A": 2.73}}}, "work_of_separation_J_m2": 3.98, "work_of_parting_one_layer_within_the_wire_J_m2": 3.75, "found_by": "learned potentials' searches over translations and the number of the wire's formula units, with the lowest forms relaxed in r²SCAN. The orientation and termination were chosen, and the interface was kept sharp."}, "doubts": ["Some of these results are doubtful; see the notes after them."], "in_the_perfect_crystal": [{"form": "in place of Si", "r²SCAN": {"site_without_the_guest": {"neighbours": "9 Si at a mean 2.88 Å and 5 Mo at a mean 2.60 Å", "Voronoi_volume_A3": 13.4}, "guest_to_neighbours_A": {"Mo": [2.45, 2.73, 2.73, 2.73, 2.73], "Si": [2.66, 2.66, 2.66, 2.66, 2.79, 3.2, 3.2, 3.2, 3.21]}, "guest_Voronoi_volume_A3": 14.3, "largest_move_of_the_host_A": 0.12, "guest_Bader_charge_e": -0.69, "guest_Hirshfeld_moment_muB": 0.0}, "PBEsol": {"guest_Hirshfeld_moment_muB": 0.0}, "RPBE": {"guest_Hirshfeld_moment_muB": 0.0}}], "at_the_interface": [{"form": "in place of Si, 0.4 Å from the plane", "such_places_per_nm2": 2.82, "r²SCAN": {"site_without_the_guest": {"neighbours": "4 Si at a mean 2.65 Å, 4 Mo at a mean 2.64 Å and 3 Ti at a mean 2.84 Å", "Voronoi_volume_A3": 14.1}, "guest_off_that_site_A": 0.84, "guest_to_neighbours_A": {"Ti": [2.37, 2.38, 2.45], "Mo": [2.47, 2.48], "Si": [2.53, 3.04, 3.08]}, "guest_Voronoi_volume_A3": 14.8, "largest_move_of_the_host_A": 0.36, "guest_Hirshfeld_moment_muB": 0.0, "segregation_energy_eV": -2.13}, "PBEsol": {"guest_Hirshfeld_moment_muB": 0.0}, "RPBE": {"guest_Hirshfeld_moment_muB": 0.0}}, {"form": "in place of Si, 1.4 Å from the plane (the tightest site)", "such_places_per_nm2": 1.41, "r²SCAN": {"site_without_the_guest": {"neighbours": "4 Mo at a mean 2.57 Å, 6 Si at a mean 2.69 Å and 1 Ti at a mean 2.43 Å", "Voronoi_volume_A3": 12.7}, "guest_to_neighbours_A": {"Ti": [2.32], "Mo": [2.53, 2.54, 2.64, 2.64], "Si": [2.67, 2.69, 2.69, 2.74, 3.15, 3.15]}, "guest_Voronoi_volume_A3": 13.8, "largest_move_of_the_host_A": 0.17, "guest_Hirshfeld_moment_muB": 0.0, "segregation_energy_eV": -2.0}}, {"form": "in place of Si, 0.4 Å from the plane", "such_places_per_nm2": 2.82, "r²SCAN": {"site_without_the_guest": {"neighbours": "4 Mo at a mean 2.64 Å, 4 Si at a mean 2.65 Å and 3 Ti at a mean 2.86 Å", "Voronoi_volume_A3": 14.2}, "guest_off_that_site_A": 0.88, "guest_to_neighbours_A": {"Ti": [2.4, 2.41, 2.47], "Mo": [2.47, 2.48], "Si": [2.53, 3.04, 3.1]}, "guest_Voronoi_volume_A3": 15.1, "largest_move_of_the_host_A": 0.33, "guest_Hirshfeld_moment_muB": 0.0, "segregation_energy_eV": -1.96}}, {"form": "in place of Si, 1.4 Å from the plane", "such_places_per_nm2": 1.41, "r²SCAN": {"site_without_the_guest": {"neighbours": "4 Mo at a mean 2.56 Å, 6 Si at a mean 2.70 Å and 1 Ti at a mean 2.44 Å", "Voronoi_volume_A3": 12.7}, "guest_to_neighbours_A": {"Ti": [2.33], "Mo": [2.55, 2.55, 2.6, 2.6], "Si": [2.69, 2.7, 2.7, 2.73, 3.17, 3.17]}, "guest_Voronoi_volume_A3": 13.8, "largest_move_of_the_host_A": 0.16, "guest_Bader_charge_e": -0.82, "guest_Hirshfeld_moment_muB": 0.0, "segregation_energy_eV": -1.91}}, {"form": "in place of Si, 1.1 Å from the plane (the roomiest site)", "such_places_per_nm2": 1.41, "r²SCAN": {"site_without_the_guest": {"neighbours": "4 Mo at a mean 2.63 Å, 4 Si at a mean 2.67 Å and 3 Ti at a mean 2.87 Å", "Voronoi_volume_A3": 14.2}, "guest_off_that_site_A": 0.47, "guest_to_neighbours_A": {"Ti": [2.45, 2.45], "Mo": [2.65, 2.65, 2.66, 3.28], "Si": [2.78, 2.78, 2.86, 3.11]}, "guest_Voronoi_volume_A3": 15.5, "largest_move_of_the_host_A": 0.18, "guest_Hirshfeld_moment_muB": 0.0, "segregation_energy_eV": -1.85}}, {"form": "in place of Si, 0.3 Å from the plane", "such_places_per_nm2": 1.41, "r²SCAN": {"site_without_the_guest": {"neighbours": "4 Mo at a mean 2.64 Å, 4 Si at a mean 2.67 Å and 3 Ti at a mean 2.84 Å", "Voronoi_volume_A3": 14.2}, "guest_off_that_site_A": 0.83, "guest_to_neighbours_A": {"Ti": [2.35, 2.36, 2.5], "Mo": [2.5, 2.5], "Si": [2.58, 3.05, 3.05]}, "guest_Voronoi_volume_A3": 15.0, "largest_move_of_the_host_A": 0.2, "guest_Hirshfeld_moment_muB": 0.0, "segregation_energy_eV": -1.67}}], "lowest_form": {"segregation_energy_eV": {"r²SCAN": -2.13, "PBEsol": -1.77, "RPBE": -1.69}, "agreement": "The methods agree on the sign. In r²SCAN, PBEsol and RPBE the interface binds the guest. They span 0.44 eV, or 21% of the largest."}, "cohesion": {"method": "The cell is parted between its two materials by 13 Å of vacuum, with a dipole correction, and relaxed. The change in the work of separation is the guest's energy on the faces less that in its lowest form at the interface (Rice and Wang's measure), so a positive one strengthens it and a negative one embrittles it. This is ideal brittle parting, with no plasticity, and it matters only as far as the guest gathers there. r²SCAN relaxed 2 of the potential's forms on the faces. The two materials stay joined at the cell's second interface.", "lab_check": "This sort missed its lab check, of the sign of a guest's effect on adhesion. With the guest in the lowest form that counted on either face, r²SCAN (in some cases r²SCAN+rVV10) had the right sign in 12 of 13 cases where it lowers a measured adhesion, and in 6 of 11 where it raises one (3 of 11 before we found values on oxides' faces unsound, and stopped counting them). With the guest kept on the wire's face those were 9 of 13 and 9 of 11. Most of the measurements are loose, and a bare face can be far more reactive than a real one.", "doubts": ["Some of these results are doubtful; see the notes after them."], "with_the_guest_on_the_face_of_the_wire": {"form": "1.8 Å beyond the outermost plane of the face of MoSi2, with one Si site left empty 2.4 Å away", "r²SCAN": {"site_without_the_guest": {"neighbours": "4 Si at a mean 2.61 Å and 4 Mo at a mean 2.61 Å"}, "guest_off_that_site_A": 2.37, "guest_to_neighbours_A": {"Si": [2.31], "Mo": [2.61]}, "largest_move_of_the_host_A": 0.14, "guest_Bader_charge_e": -0.71, "guest_Hirshfeld_moment_muB": 0.0, "change_in_work_function_eV": 0.34, "segregation_energy_eV": -5.0}, "PBEsol": {"guest_Hirshfeld_moment_muB": 0.0}, "RPBE": {"guest_Hirshfeld_moment_muB": 0.0}, "change_in_work_of_separation_eV_per_guest": {"r²SCAN": -2.88, "PBEsol": -2.39, "RPBE": -3.03}, "at_this_coverage": {"r²SCAN": {"J_m2": -0.65, "percent_of_the_clean_work": -16.4}}, "agreement": "The methods agree on the sign. In r²SCAN, PBEsol and RPBE it lowers the work of this parting, which isn't the easiest. They span 0.64 eV, or 21% of the largest."}, "with_the_guest_on_the_face_of_the_other_material": {"form": "1.8 Å beyond the outermost plane of the face of Ti, with one Si site left empty on the other face", "r²SCAN": {"site_without_the_guest": {"neighbours": "4 Si at a mean 2.61 Å and 4 Mo at a mean 2.61 Å"}, "guest_to_neighbours_A": {"Ti": [2.5, 2.5, 2.51]}, "largest_move_of_the_host_A": 0.12, "guest_Hirshfeld_moment_muB": 0.12, "change_in_work_function_eV": 0.0, "segregation_energy_eV": -6.42}, "PBEsol": {"guest_Hirshfeld_moment_muB": 0.06}, "RPBE": {"guest_Hirshfeld_moment_muB": 0.09}, "change_in_work_of_separation_eV_per_guest": {"r²SCAN": -4.29, "PBEsol": -3.82, "RPBE": -4.36}, "at_this_coverage": {"r²SCAN": {"J_m2": -0.97, "percent_of_the_clean_work": -24.4}}, "agreement": "The methods agree on the sign. In r²SCAN, PBEsol and RPBE it lowers the work of separation of the interface. They span 0.54 eV, or 12% of the largest."}, "notes_on_the_results": {"doubts": ["In r²SCAN, PBEsol and RPBE, on the faces, the cell without the guest is magnetic, and the guest can change its moments.", "The clean MoSi2 parts more easily within itself, so this isn't where the joint would break, and its own atoms may also gain by staying on the other face."]}}, "structure": {"about": "The lowest form at the interface, relaxed in r²SCAN, in Å, from the guest outwards. The interface is normal to z.", "cell": [[9.035, 0.0, 0.0], [4.496, 7.837, 0.0], [-0.394, -0.228, 22.774]], "atoms": "Cl 0.00 0.00 0.00; Ti -1.34 -0.98 1.69; Ti 0.19 1.69 1.67; Ti 1.83 -0.97 1.32; Mo -0.54 -2.26 -0.83; Mo 1.67 1.64 -0.80; Si 1.85 -1.29 -1.14; Si -2.79 -1.00 -0.68; Si -0.54 2.97 -0.63; Si 0.53 1.00 -3.04; Mo -2.95 1.66 -0.69; Si 0.48 -1.60 -3.08; Mo -1.75 -0.34 -3.08; Ti -2.78 1.62 1.86; Si 3.86 0.26 -0.63; Ti 3.28 1.60 1.57; Ti 0.28 -3.65 1.64; Si -1.72 2.24 -2.87; Si 1.69 -3.62 -0.56; Mo 2.83 -0.30 -3.06; Ti -1.32 0.73 3.93; Ti 1.75 0.68 3.80; Ti 0.27 -1.84 3.84; Si -1.68 -2.93 -3.08; Ti -4.26 -0.93 1.57; Si -2.79 -3.61 -1.03; Si 2.81 2.28 -2.99; Mo 0.52 3.58 -3.05; Ti -2.78 -3.58 1.43; Si 3.89 2.98 -0.63; Si 2.83 -2.97 -3.03; Ti -2.82 -1.89 3.84; Ti 0.24 3.42 3.80; Si -3.95 -1.62 -3.01; Ti 3.17 -1.81 3.78; Si -0.60 0.33 -5.28; Mo -5.01 -2.32 -0.81; Si 1.69 -0.97 -5.29; Mo 1.67 1.63 -5.28; Mo -0.57 -2.29 -5.30; Si 5.07 0.99 -2.94; Ti 3.16 3.37 3.80; Si -2.83 -0.96 -5.26; Si -0.59 2.94 -5.28; Ti 4.69 0.75 3.91; Mo -2.84 1.65 -5.27; Ti 0.21 1.61 6.06; Ti -1.25 -1.02 6.19; Ti 1.66 -1.02 6.13; Si 1.67 -3.60 -5.27; Si 3.94 0.33 -5.28; Mo 5.05 3.60 -2.99; Si -2.85 -3.60 -5.30; Ti -2.86 1.59 6.23; Ti -5.83 -3.64 1.62; Ti 0.18 -3.54 6.18; Ti 3.23 1.63 6.17; Si 3.95 2.95 -5.26; Ti -2.76 -3.58 6.08; Ti -4.32 -0.96 6.17; Si 0.56 1.00 -7.56; Mo -5.10 -2.28 -5.29; Si 0.54 -1.64 -7.53; Mo -1.70 -0.32 -7.54; Mo 2.82 -0.32 -7.53; Si -1.71 2.29 -7.53; Ti 6.20 3.35 3.93; Si -1.70 -2.94 -7.54; Si 2.79 2.29 -7.56; Mo 0.54 3.59 -7.55; Ti -1.28 0.80 8.40; Ti 1.63 0.78 8.35; Si 2.84 -2.94 -7.55; Si -3.97 -1.64 -7.56; Ti 0.18 -1.86 8.57; Ti 0.17 3.37 8.11; Ti -2.84 -1.91 8.41; Si 5.09 1.00 -7.52; Ti -5.83 -3.56 6.07; Ti 3.19 -1.91 8.35; Ti 3.13 3.39 8.41; Mo 5.06 3.60 -7.54; Ti 4.67 0.74 8.56; Si -0.57 0.33 -9.82; Si 1.72 -0.96 -9.74; Mo -0.59 -2.30 -9.76; Mo 1.68 1.64 -9.82; Si -2.83 -0.98 -9.82; Mo -2.81 1.65 -9.76; Si -0.57 2.95 -9.89; Si 3.92 0.31 -9.74; Si 1.70 -3.59 -9.82; Si 0.19 0.68 10.58; Si -2.84 -3.60 -9.89; Si 3.93 2.94 -9.82; Mo -2.10 -0.55 10.77; Si -2.16 2.02 10.60; Ti 6.25 3.39 8.40; Si 2.45 2.00 10.58; Mo 2.43 -0.55 10.79; Si 0.19 -1.85 11.01; Mo 0.16 3.36 10.66; Si -2.02 -3.13 10.60; Si 2.38 -3.11 10.58; Mo -5.08 -2.29 -9.82; Si -4.37 -1.81 10.58; Si 4.67 0.74 11.00; Mo 4.68 3.36 10.77"}, "notes_on_the_results": {"doubts": ["Some forms at the interface were set aside, since their host stayed below the clean cell's energy without the guest. So that cell isn't its own lowest form.", "A form at the interface that relaxed about 1.9 eV lower isn't counted, since in it the host took a lower form of its own, whose gain isn't in that figure."]}, "run_times": ["relaxations with the learned potential PET-MAD, which propose the guest's sites, 3 runs (81 to 108 atoms): 35 to 204 s each on 16 vCPUs (AMD EPYC).", "r²SCAN relaxation, 14 runs (81 to 108 atoms): 65 to 1,448 s each on 8 vCPUs (AMD EPYC, Intel Xeon).", "r²SCAN single point, with a search for lower electronic states, in the DFT code, 11 runs (81 to 108 atoms): 231 to 1,606 s each on 8 vCPUs (AMD EPYC, Intel Xeon).", "PBEsol stresses of the perfect crystal, for its lattice, in the DFT code (3 atoms): 20 s on 16 vCPUs (AMD EPYC).", "PBEsol single point, with a search for lower electronic states, in the DFT code, 6 runs (81 to 108 atoms): 127 to 1,229 s each on 8 vCPUs (AMD EPYC, Intel Xeon).", "RPBE stresses of the perfect crystal, for its lattice, in the DFT code (3 atoms): 19 s on 16 vCPUs (AMD EPYC).", "RPBE single point, with a search for lower electronic states, in the DFT code, 6 runs (81 to 108 atoms): 148 to 654 s each on 8 vCPUs (AMD EPYC, Intel Xeon).", "r²SCAN relaxation, in which at least one calculation stopped for want of memory, 4 runs: 247 to 668 s each on 8 vCPUs (AMD EPYC).", "r²SCAN relaxation (108 atoms): 30 s on one H200.", "r²SCAN relaxation, 4 runs (108 to 432 atoms): 22 to 28 s each on one H100.", "r²SCAN single point, with a search for lower electronic states, in the DFT code (108 atoms): 89 s on one H200.", "r²SCAN single point, with a search for lower electronic states, in the DFT code, 4 runs (108 to 432 atoms): 69 to 99 s each on one H100.", "PBEsol single point, with a search for lower electronic states, in the DFT code, 4 runs (108 to 432 atoms): 21 to 50 s each on one H100.", "PBEsol single point, with a search for lower electronic states, in the DFT code (108 atoms): 1,195 s on 16 vCPUs (Intel Xeon).", "RPBE single point, with a search for lower electronic states, in the DFT code, 4 runs (108 to 432 atoms): 23 to 77 s each on one H100.", "RPBE single point, with a search for lower electronic states, in the DFT code (108 atoms): 1,004 s on 16 vCPUs (AMD EPYC).", "rev-vdW-DF2 stresses of the perfect crystal, for its lattice, in the DFT code (3 atoms): 36 s on 16 vCPUs (Intel Xeon).", "rev-vdW-DF2 single point, with a search for lower electronic states, in the DFT code, 2 runs (81 atoms): 102 to 119 s each on 8 vCPUs (AMD EPYC).", "rev-vdW-DF2 single point, with a search for lower electronic states, in the DFT code, 2 runs (432 atoms): 25 to 34 s each on one H100."]}